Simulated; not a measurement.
{"formula": "CaPt2Si2", "space_group": "I4/mmm", "property": "plasma frequency and Fermi velocity", "method": {"name": "r²SCAN", "program": "The DFT code and BoltzTraP2 26.3.1", "known_error": "In our tests on 28 metals, its plasma frequencies missed the measured ones by 13% in the median and were mostly too high, most of all in the magnets Fe and FeSn, at 1.7 and 2.6 times the measured."}, "notes": ["BoltzTraP2 interpolated the bands from 210 irreducible k-points. The sums over the Fermi surface are at 300 K, without spin–orbit coupling. The plasma frequency is Drude's, unscreened. All electrons are taken to have one mean free path λ, which isn't calculated. Correlations that make electrons heavier are left out."], "caution": "The crystal's structure or ground state is in some doubt; see the notes after the results.", "values": {"plasma_frequency_eV": 5.33, "rms_fermi_velocity_1e5_m_per_s": 6.38, "resistivity_times_mean_free_path_1e-16_ohm_m2": 11.4, "lowest_plasma_frequency_eV": 4.89, "highest_plasma_frequency_eV": 5.54, "resistivity_times_mean_free_path_along_best_axis_1e-16_ohm_m2": 10.2, "resistivity_times_mean_free_path_along_worst_axis_1e-16_ohm_m2": 14.9}, "structure": {"cell": {"a": 4.203, "c": 9.853}, "sites": [["Ca", "2a", 0, 0, 0], ["Pt", "4d", 0, 0.5, 0.25], ["Si", "4e", 0, 0, 0.3774]], "relaxed_in": "r²SCAN", "starting_structure": "a calculated one from the Alexandria database"}, "ground_state": {"method": "r²SCAN", "program": "dft", "energy_above_hull_meV_per_atom": 52, "magnetic_order": "none"}, "notes_on_the_results": {"notes": ["The plasma frequency is 5.54 eV in the ab plane and 4.89 along c, with a root mean square of 5.33. On their own k-mesh, these sums have 0.47 states per eV and atom at the Fermi level.", "The resistivity times λ is 10.2 × 10⁻¹⁶ Ω m² in the ab plane and 14.9 along c, with a harmonic mean of 11.4.", "The remaining notes are on the crystal's structure and ground state.", "The crystal lies 52 meV per atom above another structure of this formula, one built by analogy with a form of CaPt₂Ge₂, in space group P4/nmm."]}, "run_times": {"this_property": ["r²SCAN single point with band energies, 3 runs (5 atoms, 512 k-points): from 10 s (bands at 89 k-points) to 17 s (bands at 320 k-points) on 4 vCPUs (Intel Xeon), summing to 43 s.", "BoltzTraP2, band interpolation and Boltzmann transport, 2 runs (5 atoms, 4 bands): 11 s (210 irreducible k-points) and 12 s (89 irreducible k-points) on 4 vCPUs (AMD EPYC).", "Together these used 4.4 vCPU-minutes."]}}